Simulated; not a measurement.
{"material": "amorphous Sb₃₄Ge₃₂Te₃₄", "family": "selector and phase-change alloys", "design": {"base": "Te", "second": "Sb", "second_percent": 34, "third": "Ge", "third_percent": 32, "fourth": null, "fourth_percent": 0}, "nominal_atomic_percent": {"Ge": 32.0, "Sb": 34.0, "Te": 34.0}, "method": "One cell of this glass, which learned potentials quenched from the melt and DFT then relaxed. One cell's values scatter about the glass's. The melts were cooled under a load, which was chosen to bring six trial glasses near their measured densities. So fast a quench leaves more disorder than a real glass has, and the composition may really crystallise or unmix. The cells were relaxed in r²SCAN+rVV10 at one k-point, without spin, first by VASP and then more tightly by our DFT code, which moved this cell's atoms by up to 0.11 Å. The density, the neighbours, the spectrum and HSE06's levels are our DFT code's, of the cells as it left them. The moduli, the formation energy and any dielectric constant are VASP's, of the cells as VASP had left them. A cell counts as relaxed if no force is over 0.15 eV/Å. A learned potential proposes how the ions follow a strain or a field, and directions in which it slides are pinned. That can leave one cell's modulus a fifth too high. The moduli are Voigt's averages, an upper bound. Neighbours are counted within 0.4 Å of the sum of their covalent radii but not across four-membered rings, and their means are over the atoms. The mean bond length averages each kind of bond's median. The formation energy is from the elements' crystals and molecules, whose runs had their own cutoff and k-meshes, with no correction. The electrons' responses are plain r²SCAN's. The spectrum is our DFT code's, of independent electrons on a 2×2×2 mesh, with the empty bands raised by HSE06's shift. Tauc's line is fitted where α is 100,000 to 400,000 per cm. The index is at 1550 nm, from that spectrum alone. The index leaves out the defects' absorption, below the Tauc gap or under 0.25 eV in r²SCAN. A nearly gapless cell's index can be a fifth from the others'. In plain r²SCAN this cell's gap is 0.32 eV at Γ, but 0.01 eV on the spectrum's mesh, so a gap at Γ overstates its band gap.", "check_against_measurements": {"summary": "Against measurements on chalcogenide films and glasses, this method's mean error, and its root-mean-square error in a change, were: density 3% low and 4% (32 cases, and 1 with no value); Young's modulus 14% low and 20% (32 cases); index 7% high and 11% (18 cases); dielectric constant κ 4% high and 24% (8 cases, and 2 with no value); Tauc gap 22% low and 29% (27 cases). Over amorphous materials of all sorts, they were 1% high and 2% for 50 bond lengths, and 1% high and 13% for 53 coordination numbers. Between like materials the Tauc gap did no better than predicting no change. There were too few cases to judge dielectric constant κ. No formation energy or thermal conductivity was compared. The check didn't have our DFT code's relaxation, spectra and levels, so the errors with those are untested.", "properties": {"density": {"bar": "met", "least_change_taken_as_resolved": "10%"}, "Young's modulus": {"bar": "missed, with an error in a change of 20%, against a bar of 13% and 44% for predicting no change", "least_change_taken_as_resolved": "22%"}, "refractive index": {"bar": "missed, with an error in a change of 11%, against a bar of 3.5% and 22% for predicting no change", "least_change_taken_as_resolved": "13%"}, "mean bond length": {"bar": "missed, with an error in a change of 2.7% among films, against a bar of 2% and 22% for predicting no change", "least_change_taken_as_resolved": "4%"}, "mean coordination number": {"bar": "missed, with an error in a change of 13% (15% among films), against a bar of 10% and 69% for predicting no change", "least_change_taken_as_resolved": "17%"}}, "failed": {"Tauc gap, between like materials": "an error in a change of 29%, against a bar of 9% and 24% for predicting no change"}}, "atoms_in_the_cell": {"Ge": 32, "Sb": 34, "Te": 34}, "density_g_per_cm3": 5.621, "youngs_modulus_gpa": null, "mean_coordination": 3.12, "mean_bond_length_angstrom": 2.737, "formation_energy_ev_per_atom": 0.094, "refractive_index": 4.942, "tauc_gap_ev": 0.373, "bulk_modulus_gpa": null, "shear_modulus_gpa": null, "hse06_gap_between_levels_at_gamma_ev": 0.464, "failures": ["It gave no response to a field. As VASP had left it, its gap in r²SCAN is under 0.25 eV, which is too narrow for a finite field."], "structure_from_the_learned_potential": {"cubic_cell_side_angstrom": 14.693, "positions_angstrom": {"Ge": [[14.621, 3.549, 2.857], [3.899, 5.893, 9.292], [11.895, 3.884, 11.524], [8.74, 11.026, 3.85], [3.782, 2.974, 3.086], [4.886, 2.161, 6.449], [11.945, 11.461, 12.033], [14.345, 1.402, 10.021], [14.339, 9.873, 14.112], [0.948, 14.362, 3.054], [13.343, 7.086, 11.755], [8.283, 3.644, 5.95], [12.387, 9.58, 5.441], [7.938, 12.727, 12.999], [11.404, 3.388, 4.817], [13.136, 3.849, 13.694], [0.742, 0.341, 7.913], [4.618, 4.278, 4.993], [10.987, 7.207, 12.48], [9.301, 7.388, 6.514], [0.543, 3.73, 10.296], [14.544, 1.828, 13.951], [2.083, 9.686, 14.253], [1.412, 4.819, 6.388], [7.842, 3.451, 2.5], [11.176, 6.818, 0.19], [14.423, 8.226, 5.028], [2.305, 4.088, 8.601], [0.682, 2.861, 5.07], [11.444, 4.397, 0.728], [9.66, 10.309, 9.131], [5.279, 10.796, 0.638]], "Sb": [[2.47, 2.262, 14.037], [4.087, 11.911, 2.784], [8.315, 0.096, 7.346], [2.576, 9.363, 2.176], [6.26, 10.777, 6.987], [5.746, 4.877, 14.111], [14.555, 14.49, 12.147], [12.575, 5.211, 3.059], [13.948, 12.419, 0.336], [7.919, 10.97, 0.341], [2.097, 4.552, 12.288], [8.644, 4.355, 14.627], [5.181, 9.398, 11.73], [13.201, 5.37, 9.746], [6.218, 0.014, 5.343], [6.416, 5.384, 10.192], [13.874, 11.11, 8.269], [9.554, 5.107, 11.704], [12.525, 8.761, 1.445], [9.194, 1.787, 4.244], [8.018, 1.257, 11.504], [0.05, 5.982, 13.765], [10.148, 14.013, 12.3], [0.857, 12.317, 4.979], [4.894, 7.407, 7.323], [6.511, 14.392, 9.567], [10.379, 14.044, 2.042], [2.59, 1.129, 4.563], [12.766, 12.242, 5.835], [3.256, 7.637, 12.994], [2.014, 7.5, 10.291], [0.072, 7.265, 2.545], [3.731, 9.502, 9.081], [3.06, 6.452, 5.158]], "Te": [[10.332, 1.06, 14.52], [1.315, 12.71, 9.139], [11.175, 11.688, 0.707], [2.61, 0.231, 11.929], [1.681, 9.582, 6.064], [8.721, 6.946, 1.071], [2.105, 4.456, 1.665], [5.376, 3.213, 11.881], [7.286, 11.838, 10.543], [11.72, 1.73, 10.083], [6.912, 2.912, 8.079], [6.933, 5.355, 4.333], [9.909, 9.559, 11.976], [14.596, 10.896, 2.718], [13.195, 1.734, 5.927], [10.401, 4.771, 6.981], [6.909, 6.979, 12.491], [4.482, 12.947, 6.736], [11.457, 8.561, 7.75], [7.825, 7.866, 8.779], [13.812, 1.247, 1.764], [3.252, 1.596, 8.558], [6.387, 9.734, 4.328], [11.649, 12.434, 9.497], [7.626, 13.21, 2.17], [10.655, 8.537, 3.802], [13.934, 6.204, 6.638], [14.092, 9.606, 11.441], [2.499, 13.63, 1.062], [6.272, 14.687, 13.335], [3.727, 11.574, 13.262], [8.9, 11.944, 6.578], [5.083, 8.235, 1.087], [5.711, 2.066, 1.63]]}}, "structure_relaxed_by_dft": {"cubic_cell_side_angstrom": 14.723, "positions_angstrom": {"Ge": [[14.695, 3.566, 2.825], [3.862, 5.827, 9.389], [11.884, 3.939, 11.621], [8.946, 11.15, 3.862], [3.785, 3.073, 3.115], [4.753, 2.046, 6.379], [11.991, 11.6, 12.034], [14.264, 1.429, 9.951], [14.321, 9.871, 14.084], [0.988, 14.449, 3.056], [13.414, 7.137, 11.76], [8.279, 3.559, 6.136], [12.405, 9.607, 5.42], [7.991, 12.784, 13.012], [11.245, 3.419, 4.796], [13.183, 3.935, 13.756], [0.662, 0.334, 7.864], [4.642, 4.308, 5.056], [11.033, 7.272, 12.529], [9.259, 7.355, 6.637], [0.446, 3.747, 10.215], [14.577, 1.907, 13.951], [2.072, 9.694, 14.224], [1.444, 4.94, 6.371], [7.971, 3.213, 2.663], [11.165, 6.891, 0.212], [14.473, 8.283, 4.952], [2.256, 4.099, 8.566], [0.613, 2.987, 5.089], [11.556, 4.511, 0.815], [9.608, 10.21, 9.281], [5.366, 10.815, 0.544]], "Sb": [[2.485, 2.229, 13.966], [4.183, 11.852, 2.726], [8.107, 14.722, 7.515], [2.69, 9.357, 2.112], [6.348, 10.566, 6.794], [5.836, 4.718, 14.207], [14.461, 14.612, 12.151], [12.709, 5.265, 3.141], [14.131, 12.448, 0.301], [8.02, 11.069, 0.308], [2.058, 4.492, 12.199], [8.819, 4.219, 0.024], [5.195, 9.34, 11.73], [13.125, 5.39, 9.782], [6.124, 14.584, 5.427], [6.379, 5.263, 10.259], [13.83, 11.195, 8.236], [9.526, 5.13, 11.861], [12.478, 8.844, 1.465], [9.096, 1.545, 4.638], [7.895, 1.268, 11.446], [0.139, 6.001, 13.74], [10.132, 14.012, 12.079], [0.88, 12.388, 4.967], [4.941, 7.331, 7.418], [6.241, 14.322, 9.723], [10.443, 14.489, 1.868], [2.525, 1.262, 4.584], [12.809, 12.285, 5.772], [3.201, 7.626, 12.937], [1.985, 7.562, 10.256], [14.701, 7.296, 2.421], [3.78, 9.482, 9.07], [3.181, 6.582, 5.214]], "Te": [[10.474, 1.155, 14.165], [1.282, 12.757, 9.106], [11.384, 11.988, 1.024], [2.514, 0.14, 11.921], [1.752, 9.657, 5.915], [8.726, 6.854, 1.132], [2.153, 4.476, 1.601], [5.329, 3.132, 11.93], [7.186, 11.82, 10.643], [11.647, 1.827, 10.093], [6.719, 2.863, 8.118], [7.038, 5.201, 4.38], [9.968, 9.665, 12.106], [0.1, 10.923, 2.675], [13.14, 1.812, 5.896], [10.364, 4.766, 7.12], [6.799, 6.879, 12.564], [4.488, 12.694, 6.825], [11.437, 8.603, 7.742], [8.102, 7.795, 9.055], [13.827, 1.255, 1.753], [3.164, 1.571, 8.55], [6.568, 9.772, 4.073], [11.664, 12.493, 9.479], [7.793, 13.302, 2.108], [10.651, 8.522, 3.804], [14.098, 6.445, 6.791], [14.12, 9.678, 11.402], [2.622, 13.731, 1.126], [6.426, 0.061, 13.528], [3.74, 11.571, 13.25], [8.884, 11.956, 6.648], [5.197, 8.252, 0.929], [5.719, 2.007, 1.781]]}}, "structure_as_vasp_had_left_it": {"cubic_cell_side_angstrom": 14.73, "positions_angstrom": {"Ge": [[14.707, 3.561, 2.808], [3.876, 5.825, 9.385], [11.88, 3.947, 11.62], [8.952, 11.14, 3.853], [3.803, 3.085, 3.107], [4.758, 2.04, 6.371], [11.998, 11.606, 12.037], [14.256, 1.429, 9.951], [14.328, 9.89, 14.084], [0.997, 14.449, 3.06], [13.423, 7.148, 11.755], [8.279, 3.571, 6.147], [12.408, 9.616, 5.426], [7.999, 12.78, 13.017], [11.244, 3.445, 4.83], [13.186, 3.937, 13.754], [0.648, 0.332, 7.863], [4.653, 4.321, 5.057], [11.041, 7.287, 12.527], [9.262, 7.36, 6.649], [0.447, 3.746, 10.209], [14.575, 1.903, 13.96], [2.073, 9.688, 14.233], [1.454, 4.949, 6.366], [7.982, 3.23, 2.669], [11.18, 6.922, 0.207], [14.48, 8.295, 4.963], [2.265, 4.095, 8.561], [0.623, 2.997, 5.078], [11.566, 4.539, 0.807], [9.609, 10.235, 9.275], [5.38, 10.78, 0.561]], "Sb": [[2.486, 2.209, 13.967], [4.204, 11.837, 2.745], [8.127, 14.723, 7.512], [2.673, 9.353, 2.125], [6.353, 10.552, 6.796], [5.828, 4.7, 14.236], [14.435, 14.614, 12.159], [12.715, 5.261, 3.152], [14.172, 12.483, 0.286], [8.04, 11.053, 0.309], [2.063, 4.489, 12.201], [8.835, 4.244, 0.045], [5.196, 9.347, 11.721], [13.129, 5.394, 9.772], [6.15, 14.585, 5.414], [6.397, 5.26, 10.273], [13.808, 11.214, 8.235], [9.518, 5.144, 11.87], [12.507, 8.865, 1.48], [9.099, 1.554, 4.637], [7.888, 1.268, 11.464], [0.14, 6.007, 13.745], [10.15, 14.049, 12.121], [0.884, 12.397, 4.987], [4.958, 7.336, 7.411], [6.249, 14.322, 9.717], [10.448, 14.47, 1.903], [2.542, 1.267, 4.578], [12.799, 12.303, 5.757], [3.208, 7.615, 12.945], [1.987, 7.559, 10.256], [14.723, 7.289, 2.435], [3.774, 9.491, 9.059], [3.187, 6.598, 5.2]], "Te": [[10.388, 1.187, 14.232], [1.266, 12.759, 9.115], [11.4, 12.016, 0.939], [2.489, 0.101, 11.929], [1.753, 9.668, 5.937], [8.739, 6.897, 1.135], [2.167, 4.471, 1.576], [5.318, 3.129, 11.943], [7.197, 11.814, 10.639], [11.635, 1.835, 10.086], [6.716, 2.865, 8.128], [7.051, 5.23, 4.388], [9.966, 9.677, 12.108], [0.095, 10.943, 2.676], [13.158, 1.822, 5.898], [10.361, 4.771, 7.166], [6.791, 6.874, 12.594], [4.5, 12.693, 6.818], [11.449, 8.613, 7.754], [8.101, 7.794, 9.07], [13.823, 1.244, 1.753], [3.162, 1.557, 8.546], [6.578, 9.749, 4.072], [11.638, 12.52, 9.481], [7.784, 13.292, 2.116], [10.659, 8.515, 3.809], [14.106, 6.446, 6.796], [14.133, 9.694, 11.393], [2.646, 13.728, 1.136], [6.401, 0.033, 13.523], [3.759, 11.561, 13.268], [8.897, 11.951, 6.639], [5.177, 8.214, 0.95], [5.739, 2.009, 1.77]]}}, "notes_on_the_results": {"why_null": "Values of youngs_modulus_gpa, bulk_modulus_gpa and shear_modulus_gpa that aren't known to be sound are left out."}, "run_times": ["melt and quench on a learned NEP in LAMMPS, and an anneal on PET-MAD-S 1.6, 6 runs (100 atoms): 1,160 to 1,261 s each on 4 vCPUs (AMD EPYC).", "r²SCAN+rVV10 relaxation in our DFT code, 6 runs (100 atoms): 55 to 118 s each on 8 vCPUs (AMD EPYC).", "r²SCAN optical spectrum and HSE06 levels in our DFT code, 6 runs (100 atoms): 119 to 208 s each on 16 vCPUs (AMD EPYC)."]}